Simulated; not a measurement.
{"formula": "YBO3", "space_group": "Cmcm", "property": "lattice thermal conductivity", "of": {"temperature_K": 300}, "method": {"name": "the phonons' Boltzmann equation with three-phonon, four-phonon and isotope scattering, and wave-like tunnelling between branches, on forces from r²SCAN", "program": "The DFT code, phono3py 4.13 and FourPhonon 1.3, with our own scripts for the force constants", "known_error": "In our test of r²SCAN near 300 K on 44 crystals that are bonded in three dimensions, it lay typically 13% above single crystals' measured values and 50% above polycrystals', and one in ten was off by a factor of 2."}, "notes": ["The crystal is taken as perfectly ordered, and any mixing of its elements on one kind of site, as in a solid solution, would usually lower the conductivity, and greatly if their masses differ widely.", "The conductivity is a mean over directions, for the perfect lattice as it is at 0 K, whether or not that survives to this temperature.", "The force constants were fitted to the forces in 48 randomly displaced supercells, with Born charges found by perturbation theory with r²SCAN.", "The strongest bonds set the cubic forces' share, which says little of a loosely held atom.", "The carriers' medians are weighted by the heat that each mode carries, and that of the free path needn't be the product of the other two. These medians follow whichever modes still carry the heat, so more scattering can raise them.", "Branches are counted from the lowest at each wavevector.", "The phonons' mesh has 210 wavevectors, and a listed mode's share of the heat is that of all its equivalent wavevectors together. The modes nearest Γ also stand for the longer waves that the mesh misses, so their shares, and those of the lowest frequencies, depend on the mesh.", "Tunnelling between branches is in the conductivity, and is left out of the shares of the heat and of the medians.", "The grains' walls are taken to scatter every phonon. The values by axis within one grain have the bulk crystal's tunnelling.", "An element's sites are numbered in the order in which the structure lists them.", "Wavevectors q are in the reciprocal axes of the conventional cell.", "The remaining notes are on the crystal's structure and ground state.", "The gap in r²SCAN is typically 20 to 30% too narrow, by our tests."], "structure": {"cell": {"a": 11.34, "b": 6.538, "c": 8.821}, "sites": [["Y", "4a", 0, 0, 0], ["Y", "8e", 0.3296, 0, 0], ["B", "4c", 0, 0.4241, 0.25], ["B", "8g", 0.1204, 0.7862, 0.25], ["O", "4c", 0, 0.8818, 0.25], ["O", "8f", 0, 0.3156, 0.1066], ["O", "8g", 0.1085, 0.5568, 0.25], ["O", "16h", 0.1751, 0.1587, 0.6084]], "relaxed_in": "r²SCAN", "starting_structure": "a calculated one from the Materials Project"}, "values": {"conductivity_W_per_m_K": 7.9, "conductivity_by_axis_W_per_m_K": {"a": 6.5, "b": 7.2, "c": 10}, "isotopically_pure_conductivity_W_per_m_K": 7.9, "conductivity_in_100_nm_grains_W_per_m_K": 4.7, "conductivity_by_axis_within_one_100_nm_grain_W_per_m_K": {"a": 3.9, "b": 4.3, "c": 6.1}, "frequency_below_which_heat_is_carried_in_100_nm_grains_cm-1": {"50%": 96, "90%": 265}, "percent_of_heat_by_the_lowest_three_branches_in_100_nm_grains": 64, "lattice_thermal_diffusivity_mm2_per_s": 3.3, "isochoric_heat_capacity_MJ_per_m3_K": 2.39, "heat_carriers": {"median_free_path_nm": 67, "median_speed_km_per_s": 4.2, "median_lifetime_ps": 12, "percent_of_heat_capacity_that_carries_half_the_heat": 0.5}, "frequency_below_which_heat_is_carried_cm-1": {"50%": 78, "90%": 187}, "percent_of_heat_by_frequency_cm-1": {"0 to 50": 18, "50 to 100": 49, "100 to 150": 18, "150 to 200": 5, "200 to 250": 2, "250 to 300": 2, "over 300": 5}, "percent_of_heat_by_branch": {"1": 27, "2": 23, "3": 27, "4": 3, "5": 4, "6": 1, "7 to 90": 14}, "modes_that_carry_the_most_heat": [{"branch": 3, "at": "q = (0, 0, 1/5)", "equivalent_wavevectors": 2, "frequency_cm-1": 66, "speed_km_per_s": 8.6, "lifetime_ps": 36, "percent_of_heat": 7.0}, {"branch": 3, "at": "q = (0, 1/7, 0)", "equivalent_wavevectors": 2, "frequency_cm-1": 58, "speed_km_per_s": 7.7, "lifetime_ps": 26, "percent_of_heat": 3.9}, {"branch": 3, "at": "q = (1/3, 0, 0)", "equivalent_wavevectors": 2, "frequency_cm-1": 76, "speed_km_per_s": 7.3, "lifetime_ps": 18, "percent_of_heat": 3.6}, {"branch": 3, "at": "q = (0, 1/7, 1/5)", "equivalent_wavevectors": 4, "frequency_cm-1": 90, "speed_km_per_s": 7.9, "lifetime_ps": 12, "percent_of_heat": 3.5}, {"branch": 1, "at": "q = (0, 1/7, 1/5)", "equivalent_wavevectors": 4, "frequency_cm-1": 47, "speed_km_per_s": 4.4, "lifetime_ps": 36, "percent_of_heat": 3.2}, {"branch": 1, "at": "q = (1/3, 1/7, 1/5)", "equivalent_wavevectors": 8, "frequency_cm-1": 64, "speed_km_per_s": 4.2, "lifetime_ps": 17, "percent_of_heat": 2.8}, {"branch": 3, "at": "q = (1/3, 1/7, 0)", "equivalent_wavevectors": 4, "frequency_cm-1": 92, "speed_km_per_s": 7.1, "lifetime_ps": 10, "percent_of_heat": 2.7}, {"branch": 2, "at": "q = (0, 0, 1/5)", "equivalent_wavevectors": 2, "frequency_cm-1": 40, "speed_km_per_s": 5.0, "lifetime_ps": 38, "percent_of_heat": 2.6}], "heat_capacity_weighted_anharmonic_linewidth_percent_of_frequency": 1.6, "cubic_forces_at_classical_thermal_displacements_percent_of_harmonic": 11, "four_phonon_percent_of_heat_carrying_phonons_scattering": 4, "tunnelling_percent_of_conductivity": 5}, "ground_state": {"method": "r²SCAN", "program": "dft", "energy_above_hull_meV_per_atom": 0, "magnetic_order": "none"}, "notes_on_the_results": {"notes": ["The conductivity would be 4% higher without four-phonon scattering, and unchanged in the relaxation-time approximation.", "Our own correction for the longest sound waves, which phono3py's mesh samples poorly, gives 19% of the conductivity.", "Tunnelling isn't calculated again for the mean values without four-phonon scattering, with one isotope of each element and in grains, but is held at 0.40 W/(m K).", "By the fitted force constants, the lowest optical mode at Γ is 118 cm⁻¹, moving the atoms mostly along a, with 96% of its kinetic energy on Y (61% on Y1 and 35% on Y2); and the lowest mode of the waves that double the cell, at q = (0, 0, 1/2), is 87 cm⁻¹, moving the atoms mostly along a, with 76% of its kinetic energy on Y (41% on Y2 and 35% on Y1) and 20% on O.", "A separate calculation of its harmonic spectrum, by frozen waves, found no imaginary mode at its own wavevectors."]}, "run_times": {"this_property": ["Drawing of randomly displaced supercells: 3 s on 4 vCPUs (AMD EPYC).", "r²SCAN single point, 52 runs: from 8 s (90 atoms, 4 k-points) to 34 s (150 atoms, 6 k-points) on 16 vCPUs (AMD EPYC), summing to 16 min.", "r²SCAN DFPT permittivity and Born charges with their ground state (30 atoms, 36 k-points, further k-points of its own for the field's response): 17 s on 16 vCPUs (AMD EPYC).", "phono3py and FourPhonon, phonon Boltzmann transport with three-phonon scattering and randomly sampled four-phonon processes, after a fit of force constants to given forces (30 atoms, 210 three-phonon q-points): 5.7 min on 16 vCPUs (AMD EPYC).", "Together these used 5.8 vCPU-hours."]}}